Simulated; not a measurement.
{"formula": "RhPtZn2", "space_group": "Fm-3m", "property": "phonon-limited electrical resistivity", "method": {"name": "Harmonic phonons and their coupling to the electrons by linear response in r²SCAN, without spin–orbit coupling, and then the Boltzmann equation, whose result our own script scales to the converged plasma energy", "program": "dft", "known_error": "In our tests it gave 0.35 to 1.6 times the measured resistivities of 37 compounds, and typically 0.85 times."}, "notes": ["The mesh of phonons stands for a supercell 13 Å wide. The electrons' smearing of 0.4 eV, with which the phonons were calculated, can hide a weak charge-density wave. For the sums over the Fermi surface, the phonons and their coupling were interpolated onto a much denser mesh.", "The wire is a square one along an edge of the cubic cell, whose walls scatter every electron diffusely. Wires in other directions may differ: in our two tests on cubic metals, they gave up to 7% more in NiAl, and about twice as much in ReO₃.", "Spin–orbit coupling is left out, which may matter with Pt.", "In our tests on 20 superconductors, λ in r²SCAN was typically 1.5 times the value inferred from experiment."], "caution": "Some of these results are doubtful; see the notes after them.", "structure": {"cell": {"a": 6.019}, "sites": [["Rh", "4a", 0, 0, 0], ["Pt", "4b", 0.5, 0.5, 0.5], ["Zn", "8c", 0.25, 0.25, 0.25]], "relaxed_in": "r²SCAN", "starting_structure": "a calculated one from the Open Quantum Materials Database"}, "values": {"resistivity_300K_microohm_cm": 3.3, "resistivity_rise_300K_percent_per_K": 0.35, "resistivity_77K_microohm_cm": 0.58, "resistivity_of_8nm_wire_along_best_of_three_axes_300K_microohm_cm": 22, "current_weighted_mean_free_path_300K_nm": 42, "drude_lifetime_300K_fs": 40, "electronic_thermal_conductivity_by_wiedemann_franz_300K_W_per_m_K": 220, "plasma_energy_eV": 6.0, "root_mean_square_fermi_speed_1e6_m_per_s": 0.8, "states_of_both_spins_at_fermi_level_per_eV_per_atom": 0.3, "electron_phonon_coupling_lambda": 0.1, "transport_electron_phonon_coupling": 0.11, "phonon_energy_below_which_half_of_the_transport_coupling_lies_meV": 14, "phonon_energy_below_which_half_of_the_resistivity_at_77K_lies_meV": 13}, "ground_state": {"method": "r²SCAN", "program": "dft", "energy_above_hull_meV_per_atom": 0, "magnetic_order": "none"}, "notes_on_the_results": {"notes": ["In μΩ cm, the resistivity is 1207 times the transport coupling, λ_tr, over the square of the plasma energy in eV, times 0.97 for how fully 300 K excites the phonons, and times 0.93 for the rest: the current favours the states that scatter least, and the bands change within kT of the Fermi level. The rise with temperature and the value at 77 K are by Ziman's formula, which at 77 K lay 10 to 80% above the full Boltzmann equation in our tests.", "The mean free path isn't scaled to the converged plasma energy, and its convergence with the mesh for the Fermi surface wasn't checked. With an eighth of the points on the mesh for the Fermi surface, the resistivity comes out 1% higher, and the wire's differs by under 1%. The full mesh's density of states is within 3% of the converged one. The phonons' own mesh wasn't refined. The phonons were calculated directly at none of the wavevectors that would double the primitive cell, so an instability there could be missed."]}, "run_times": {"this_property": ["r²SCAN single point (4 atoms, 6×6×6 k-mesh): 5 s on 4 vCPUs (Intel Xeon).", "r²SCAN relaxation, 2 runs (4 atoms): 8 s (9×9×9 k-mesh, 3 steps) and 14 s (16×16×16 k-mesh, 2 steps) on 4 vCPUs (Intel Xeon).", "r²SCAN DFPT electron–phonon coupling with its ground state, Boltzmann resistivity and Eliashberg equations (4 atoms, 9×9×9 k-mesh, 3×3×3 q-mesh, 24×24×24 fine k- and q-mesh): 17 min on 16 vCPUs (Intel Xeon).", "Together these used 4.6 vCPU-hours."]}}